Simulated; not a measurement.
{"material": "amorphous Sc₀.₆Tm₀.₄O₁.₀₉N₀.₂₇ on GaN", "family": "amorphous insulators on GaN and silicon carbide", "design": {"channel": "GaN", "host": "Sc", "guest": "Tm", "share": 0.4, "nitrogen": 0.2}, "what": "one cell of amorphous Sc₀.₆Tm₀.₄O₁.₀₉N₀.₂₇", "formula": "Sc27Tm18N13O48", "method": "Quenched from the melt with the learned potential PET-MAD, which also gave the vibrations, and relaxed with its cell in r²SCAN (our DFT code). The gap with vibrations is from one snapshot, so its difference from the gap at rest is noisy. A gap is at Γ. It passes over one filled level for every 20 anions, and up to as many empty ones that are spread over fewer than ten atoms. The optical permittivity is from r²SCAN in VASP.", "check_against_measurements": {"summary": "Barriers for holes were compared with 18 photoemission values from three groups, mostly of simple oxides on GaN. A change of insulator within one group's values was 0.63 eV off, against 1.03 eV for predicting no change, but among the metal oxides alone it was hardly better than predicting no change. Barriers for electrons failed the same check (1.6 eV off, no better than no change), and oxynitrides, the interface's own dipole and the other properties are unchecked.", "properties": {"barrier for holes": {"bar": "missed, with an error in a change of 0.63 eV, where 0.5 was allowed and predicting no change gives 1.03", "least_change_taken_as_resolved": "0.65 eV"}}, "failed": {"barrier for electrons": "an error in a change of 1.63 eV, against a bar of 0.50 and 1.60 for predicting no change"}}, "known_limit": "Against 12 measured cases on GaN and SiC, ten of this method's conduction edges were within about 0.8 eV, as often high as low. MgO's was about 3 eV too low, and that of an oxide of Al and Ti 1.5 eV too high. So a change in the barrier for electrons between insulators was no better than predicting none. Where our DFT code holds a lanthanide's 4f shell in the core, it uses pslibrary's PAW files with an added f projector. That projector was set by agreement with VASP, so a repeat in VASP isn't wholly independent.", "caveats": ["The learned potential treated Tm as Lu. DFT has Tm with its 4f shell in the core, so the edges leave out any 4f levels.", "By our own rule, a cell is partly crystallised if its cations' strongest Bragg peak is over half a perfect crystal's. Glassy ones have 0.15 to 0.4 of it, and some lie between.", "The hybrid's gaps of these glasses can miss those of real films by about 2 eV either way. Silica's is 9.9 eV against a measured 8.9 (Afanas'ev and Stesmans, 2000), and MgO's barriers on GaN are 2.3 eV for holes and 0.1 for electrons, against a measured 1.2 and 2.8 (Supardan and colleagues, 2019)."], "quench_ps": 14.1, "partly_crystallised": false, "density_g_cm3": 6.223, "optical_permittivity_zz": 4.666, "gap_ev": {"r2scan": 3.096, "hse06": 4.023, "dielectric_dependent_pbe0": 4.473, "dielectric_dependent_pbe0_with_vibrations": 4.344}, "cations": {"Sc": {"anions_around": 5.63, "median_bond_angstrom": 2.136}, "Tm": {"anions_around": 6.167, "median_bond_angstrom": 2.26}}, "largest_force_left_ev_angstrom": 0.014, "structure_from_learned_potential": {"lattice_angstrom": [[11.188, 0.0, 0.0], [0.0, 11.188, 0.0], [0.0, 0.0, 11.188]], "sites_fractional": [["O", 0.6757, 0.6127, 0.6882], ["Sc", 0.4796, 0.4089, 0.5669], ["Sc", 0.9474, 0.9238, 0.8684], ["Tm", 0.7239, 0.2399, 0.5183], ["Sc", 0.8718, 0.3932, 0.9975], ["Sc", 0.6738, 0.9006, 0.9784], ["O", 0.9851, 0.6337, 0.4634], ["O", 0.866, 0.9121, 0.435], ["O", 0.3333, 0.1523, 0.3461], ["N", 0.2262, 0.675, 0.3412], ["O", 0.5019, 0.5584, 0.4425], ["O", 0.3654, 0.7925, 0.8756], ["Tm", 0.1116, 0.1912, 0.939], ["Tm", 0.9259, 0.257, 0.2536], ["O", 0.5529, 0.3064, 0.4119], ["Tm", 0.3101, 0.6728, 0.7331], ["Sc", 0.9514, 0.9515, 0.1524], ["Sc", 0.434, 0.2883, 0.2796], ["Sc", 0.4937, 0.8922, 0.7617], ["Sc", 0.1345, 0.988, 0.6976], ["O", 0.2651, 0.5019, 0.1149], ["O", 0.7339, 0.1162, 0.7035], ["O", 0.0224, 0.4389, 0.3064], ["N", 0.9127, 0.7742, 0.2039], ["N", 0.6508, 0.0624, 0.4592], ["Sc", 0.152, 0.5401, 0.4382], ["Sc", 0.0041, 0.229, 0.6397], ["N", 0.0998, 0.8322, 0.8084], ["O", 0.6033, 0.7643, 0.871], ["Tm", 0.0288, 0.7408, 0.6259], ["N", 0.158, 0.1402, 0.5902], ["O", 0.4134, 0.2532, 0.8694], ["Tm", 0.4585, 0.0776, 0.4859], ["O", 0.0911, 0.3871, 0.5444], ["O", 0.4341, 0.7039, 0.1561], ["Sc", 0.1089, 0.7619, 0.2264], ["N", 0.8378, 0.7919, 0.9352], ["Sc", 0.8228, 0.1632, 0.8448], ["Sc", 0.2112, 0.2604, 0.4533], ["O", 0.8824, 0.8659, 0.6931], ["O", 0.2118, 0.5657, 0.864], ["O", 0.6768, 0.2396, 0.9267], ["N", 0.1242, 0.8911, 0.5438], ["Tm", 0.5663, 0.1893, 0.7715], ["Sc", 0.3278, 0.4164, 0.873], ["O", 0.251, 0.1924, 0.0754], ["O", 0.4228, 0.7771, 0.6178], ["O", 0.96, 0.585, 0.7452], ["O", 0.7727, 0.3017, 0.1252], ["Sc", 0.9071, 0.4631, 0.4558], ["Tm", 0.3741, 0.5644, 0.2786], ["O", 0.8363, 0.0812, 0.223], ["O", 0.9051, 0.1244, 0.5294], ["O", 0.5431, 0.0118, 0.9045], ["O", 0.7996, 0.3423, 0.3701], ["O", 0.9038, 0.3233, 0.8342], ["Tm", 0.8443, 0.733, 0.3753], ["Sc", 0.6971, 0.1428, 0.0916], ["O", 0.0903, 0.179, 0.3333], ["Sc", 0.2897, 0.1943, 0.7162], ["Sc", 0.7601, 0.7542, 0.7652], ["O", 0.7046, 0.5362, 0.1634], ["O", 0.9897, 0.095, 0.7838], ["O", 0.0525, 0.0063, 0.009], ["Sc", 0.0362, 0.0152, 0.4365], ["N", 0.6207, 0.344, 0.6598], ["O", 0.6546, 0.7991, 0.3665], ["O", 0.3701, 0.2671, 0.5721], ["O", 0.8702, 0.3581, 0.5957], ["O", 0.7137, 0.4993, 0.9136], ["O", 0.0155, 0.2994, 0.0792], ["Sc", 0.5651, 0.5858, 0.838], ["Tm", 0.0514, 0.6654, 0.9172], ["Sc", 0.3241, 0.6487, 0.025], ["Tm", 0.5901, 0.7082, 0.5269], ["O", 0.2421, 0.063, 0.8422], ["N", 0.1804, 0.3241, 0.798], ["O", 0.6321, 0.955, 0.1498], ["Tm", 0.279, 0.8013, 0.4765], ["N", 0.0983, 0.9453, 0.264], ["N", 0.1693, 0.7415, 0.056], ["O", 0.8016, 0.0349, 0.9725], ["O", 0.4468, 0.0535, 0.6769], ["O", 0.292, 0.4068, 0.3681], ["Sc", 0.7209, 0.9689, 0.3267], ["Sc", 0.7773, 0.9812, 0.5866], ["Sc", 0.0955, 0.4572, 0.1419], ["Tm", 0.6517, 0.4677, 0.3316], ["N", 0.9654, 0.5399, 0.0413], ["O", 0.4223, 0.5155, 0.7305], ["O", 0.4998, 0.4349, 0.2114], ["O", 0.3465, 0.9791, 0.1099], ["N", 0.1861, 0.6185, 0.6032], ["O", 0.7571, 0.5751, 0.4485], ["Sc", 0.2162, 0.0812, 0.2219], ["Sc", 0.1088, 0.4776, 0.7078], ["O", 0.6497, 0.8594, 0.6562], ["O", 0.406, 0.9163, 0.3912], ["Sc", 0.4064, 0.1254, 0.0082], ["Tm", 0.6015, 0.405, 0.054], ["Tm", 0.8204, 0.6579, 0.0814], ["Tm", 0.4664, 0.8744, 0.2176], ["Tm", 0.7768, 0.4484, 0.729], ["Tm", 0.2215, 0.9003, 0.9596], ["O", 0.4626, 0.5123, 0.9642], ["O", 0.5225, 0.2076, 0.1252]]}, "structure_after_r2scan": {"lattice_angstrom": [[11.084, 0.297, -0.149], [0.297, 11.241, -0.175], [-0.149, -0.175, 11.16]], "sites_fractional": [["O", 0.6518, 0.6151, 0.7044], ["Sc", 0.4756, 0.4098, 0.5631], ["Sc", 0.9596, 0.9266, 0.8622], ["Tm", 0.7313, 0.2368, 0.5186], ["Sc", 0.8564, 0.3979, 0.007], ["Sc", 0.6868, 0.9142, 0.9739], ["O", 0.977, 0.6288, 0.4449], ["O", 0.8672, 0.8885, 0.4456], ["O", 0.3407, 0.1596, 0.3405], ["N", 0.2198, 0.6724, 0.3472], ["O", 0.5014, 0.5568, 0.4394], ["O", 0.3817, 0.7532, 0.8892], ["Tm", 0.1149, 0.1921, 0.9397], ["Tm", 0.933, 0.2598, 0.2557], ["O", 0.5559, 0.3033, 0.409], ["Tm", 0.2819, 0.6863, 0.7305], ["Sc", 0.9559, 0.9563, 0.1402], ["Sc", 0.4361, 0.2898, 0.2741], ["Sc", 0.5036, 0.8942, 0.7513], ["Sc", 0.1469, 0.9836, 0.6993], ["O", 0.2598, 0.4982, 0.1229], ["O", 0.7393, 0.1131, 0.7052], ["O", 0.0241, 0.4317, 0.3054], ["N", 0.9022, 0.7933, 0.1969], ["N", 0.6584, 0.0597, 0.4536], ["Sc", 0.1481, 0.537, 0.4359], ["Sc", 0.0131, 0.2292, 0.6426], ["N", 0.1176, 0.83, 0.8025], ["O", 0.6201, 0.775, 0.8805], ["Tm", 0.0123, 0.7499, 0.5998], ["N", 0.1666, 0.1326, 0.584], ["O", 0.424, 0.2653, 0.8809], ["Tm", 0.4645, 0.0824, 0.4789], ["O", 0.0864, 0.3821, 0.5379], ["O", 0.4296, 0.6979, 0.1637], ["Sc", 0.0989, 0.7607, 0.2289], ["N", 0.8581, 0.7975, 0.9304], ["Sc", 0.8292, 0.1651, 0.8465], ["Sc", 0.2134, 0.2609, 0.4513], ["O", 0.8821, 0.8678, 0.6998], ["O", 0.1967, 0.563, 0.8559], ["O", 0.6786, 0.2349, 0.9283], ["N", 0.1259, 0.8899, 0.5442], ["Tm", 0.5666, 0.1872, 0.7672], ["Sc", 0.3242, 0.4234, 0.8429], ["O", 0.253, 0.1898, 0.0802], ["O", 0.412, 0.7811, 0.6222], ["O", 0.9264, 0.6033, 0.739], ["O", 0.7567, 0.3169, 0.1368], ["Sc", 0.909, 0.461, 0.4671], ["Tm", 0.3729, 0.5616, 0.2815], ["O", 0.8432, 0.0858, 0.2271], ["O", 0.9095, 0.1229, 0.5296], ["O", 0.5482, 0.0162, 0.8958], ["O", 0.8079, 0.3413, 0.3803], ["O", 0.8945, 0.3265, 0.8454], ["Tm", 0.8224, 0.7098, 0.3522], ["Sc", 0.704, 0.1479, 0.1001], ["O", 0.096, 0.1746, 0.3336], ["Sc", 0.292, 0.1873, 0.7115], ["Sc", 0.7763, 0.7426, 0.7683], ["O", 0.7398, 0.5877, 0.2226], ["O", 0.0011, 0.0962, 0.7836], ["O", 0.0693, 0.01, 0.007], ["Sc", 0.0414, 0.0186, 0.4364], ["N", 0.6187, 0.3398, 0.6594], ["O", 0.6405, 0.804, 0.361], ["O", 0.3726, 0.2669, 0.5775], ["O", 0.8751, 0.3631, 0.6109], ["O", 0.6973, 0.5031, 0.9343], ["O", 0.0082, 0.2973, 0.0798], ["Sc", 0.5388, 0.6153, 0.8486], ["Tm", 0.0413, 0.6703, 0.9214], ["Sc", 0.317, 0.638, 0.0309], ["Tm", 0.5922, 0.6997, 0.5301], ["O", 0.2626, 0.0591, 0.8473], ["N", 0.1718, 0.3177, 0.7863], ["O", 0.6435, 0.956, 0.1458], ["Tm", 0.2839, 0.8127, 0.4641], ["N", 0.1058, 0.9424, 0.2642], ["N", 0.1631, 0.7456, 0.0575], ["O", 0.8181, 0.0412, 0.9777], ["O", 0.4532, 0.0526, 0.6701], ["O", 0.2976, 0.4062, 0.3722], ["Sc", 0.739, 0.9621, 0.3235], ["Sc", 0.7753, 0.9736, 0.5863], ["Sc", 0.0921, 0.4515, 0.1421], ["Tm", 0.658, 0.4635, 0.3275], ["N", 0.9588, 0.542, 0.0418], ["O", 0.4102, 0.5224, 0.7206], ["O", 0.5094, 0.4325, 0.2017], ["O", 0.3594, 0.9744, 0.1074], ["N", 0.1591, 0.6055, 0.6076], ["O", 0.7483, 0.5745, 0.473], ["Sc", 0.2269, 0.072, 0.2216], ["Sc", 0.0848, 0.481, 0.7062], ["O", 0.6508, 0.8541, 0.6522], ["O", 0.4006, 0.9261, 0.3809], ["Sc", 0.4052, 0.1178, 0.0031], ["Tm", 0.568, 0.3781, 0.0254], ["Tm", 0.8083, 0.6668, 0.0736], ["Tm", 0.4888, 0.8625, 0.2229], ["Tm", 0.7609, 0.4516, 0.7371], ["Tm", 0.2342, 0.8934, 0.9668], ["O", 0.4444, 0.5115, 0.9548], ["O", 0.5233, 0.2026, 0.1207]]}, "run_times": ["r²SCAN and HSE06 on the channel's crystal in our DFT code (4 atoms): 11 s on 16 vCPUs (Intel Xeon).", "melt, quench and vibrations of the glass with PET-MAD, 6 runs (106 atoms): 1,634 to 2,168 s each on 4 vCPUs (AMD EPYC).", "r²SCAN relaxation of the glass in our DFT code, 6 runs (106 atoms): 230 to 506 s each on 16 vCPUs (Intel Xeon).", "levels of the glass in our DFT code, once with HSE06 and twice with dielectric-dependent PBE0, 6 runs (106 atoms): 268 to 772 s each on 16 vCPUs (AMD EPYC, Intel Xeon).", "melt and quench of the insulator on the channel with PET-MAD, 10 runs (287 atoms): 569 to 1,670 s each on 16 vCPUs (AMD EPYC, Intel Xeon).", "r²SCAN relaxation of the stack in our DFT code, 10 runs (377 atoms): 504 to 1,562 s each on 16 vCPUs (Intel Xeon)."]}